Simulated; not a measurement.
{"formula": "C21H15ClO2S", "space_group": "P-1", "property": "electric field gradients and quadrupole couplings", "method": {"name": "r²SCAN+rVV10", "program": "dft", "known_error": "In our tests on 74 crystals, 83 quadrupole couplings of various elements lay typically 10% from the measured ones, and within 25% four times in five, though small ones can be far off."}, "notes": ["The gradients are for atoms at rest. Vzz is the tensor's principal value of largest size. A coupling is the size of eQVzz/h, for the isotope's tabulated quadrupole moment Q (Stone, IAEA, INDC(NDS)-0833, 2021). A site's number counts its element's sites in the structure's order.", "Our tests had no ²H. Where water or a CH₃, NH₃ or NH₄ group turns, a measured coupling is an average, and can be far smaller.", "The remaining notes are on the crystal's structure and ground state.", "In a crystal of molecules, the gap in r²SCAN+rVV10 was typically 35 to 45% narrower than by G₀W₀ in our tests."], "caution": "Some of these results are doubtful; see the notes after them.", "structure": {"cell": {"a": 8.199, "b": 10.052, "c": 10.913, "alpha": 67.86, "beta": 75.38, "gamma": 79.21}, "sites": [["C", "2i", -0.0015, 0.4117, 0.3967], ["C", "2i", 0.0604, 0.5571, 0.1184], ["C", "2i", 0.0769, 0.1333, 0.1979], ["C", "2i", 0.0943, 0.0396, 0.1278], ["C", "2i", 0.1013, 0.4816, 0.8146], ["C", "2i", 0.1296, 0.5552, 0.6761], ["C", "2i", 0.1312, 0.0869, 0.3189], ["C", "2i", 0.1595, 0.4509, 0.3285], ["C", "2i", 0.1665, 0.8984, 0.1804], ["C", "2i", 0.1902, 0.5229, 0.1896], ["C", "2i", 0.2045, 0.945, 0.3727], ["C", "2i", 0.2217, 0.8507, 0.3017], ["C", "2i", 0.2641, 0.9041, 0.4975], ["C", "2i", 0.3013, 0.2032, 0.6825], ["C", "2i", 0.3196, 0.7766, 0.5894], ["C", "2i", 0.3256, 0.9617, 0.6556], ["C", "2i", 0.3478, 0.0437, 0.7266], ["C", "2i", 0.3618, 0.8117, 0.6931], ["C", "2i", 0.4149, 0.966, 0.8417], ["C", "2i", 0.4278, 0.7351, 0.8098], ["C", "2i", 0.4544, 0.8163, 0.8797], ["H", "2i", 0.0272, 0.6434, 0.4948], ["H", "2i", 0.0223, 0.244, 0.1584], ["H", "2i", 0.0538, 0.077, 0.0319], ["H", "2i", 0.0857, 0.6145, 0.0104], ["H", "2i", 0.1186, 0.1611, 0.3719], ["H", "2i", 0.1826, 0.8247, 0.1259], ["H", "2i", 0.1644, 0.2282, 0.7124], ["H", "2i", 0.2051, 0.4542, 0.8676], ["H", "2i", 0.262, 0.4279, 0.382], ["H", "2i", 0.2826, 0.7415, 0.338], ["H", "2i", 0.3154, 0.5547, 0.1376], ["H", "2i", 0.3344, 0.2524, 0.5727], ["H", "2i", 0.3654, 0.2537, 0.7273], ["H", "2i", 0.4393, 0.0229, 0.901], ["H", "2i", 0.4598, 0.6196, 0.8416], ["O", "2i", 0.266, 0.0169, 0.5388], ["O", "2i", 0.4583, 0.511, 0.6769], ["S", "2i", 0.3395, 0.5994, 0.5855], ["Cl", "2i", 0.4551, 0.2718, 0.9781]], "relaxed_in": "r²SCAN+rVV10", "starting_structure": "a measured one from the Crystallography Open Database"}, "values": {"sites": {"C1": {"Vzz_1e21_V_per_m2": 2.84, "asymmetry": 0.16}, "C2": {"Vzz_1e21_V_per_m2": 2.98, "asymmetry": 0.15}, "C3": {"Vzz_1e21_V_per_m2": 3.07, "asymmetry": 0.14}, "C4": {"Vzz_1e21_V_per_m2": 3.04, "asymmetry": 0.18}, "C5": {"Vzz_1e21_V_per_m2": 2.91, "asymmetry": 0.16}, "C6": {"Vzz_1e21_V_per_m2": -2.3, "asymmetry": 0.4}, "C7": {"Vzz_1e21_V_per_m2": 3.05, "asymmetry": 0.2}, "C8": {"Vzz_1e21_V_per_m2": 3.27, "asymmetry": 0.08}, "C9": {"Vzz_1e21_V_per_m2": 3.02, "asymmetry": 0.08}, "C10": {"Vzz_1e21_V_per_m2": 3.41, "asymmetry": 0.03}, "C11": {"Vzz_1e21_V_per_m2": 2.12, "asymmetry": 0.84}, "C12": {"Vzz_1e21_V_per_m2": 2.77, "asymmetry": 0.18}, "C13": {"Vzz_1e21_V_per_m2": -3.26, "asymmetry": 0.68}, "C14": {"Vzz_1e21_V_per_m2": 0.94, "asymmetry": 0.47}, "C15": {"Vzz_1e21_V_per_m2": 0.98, "asymmetry": 0.69}, "C16": {"Vzz_1e21_V_per_m2": -3.33, "asymmetry": 0.81}, "C17": {"Vzz_1e21_V_per_m2": 2.39, "asymmetry": 0.23}, "C18": {"Vzz_1e21_V_per_m2": 1.89, "asymmetry": 0.65}, "C19": {"Vzz_1e21_V_per_m2": 2.03, "asymmetry": 0.25}, "C20": {"Vzz_1e21_V_per_m2": 1.97, "asymmetry": 0.39}, "C21": {"Vzz_1e21_V_per_m2": -3.37, "asymmetry": 0.88}, "H1": {"Vzz_1e21_V_per_m2": 2.84, "asymmetry": 0.07, "isotope": "2H", "quadrupole_coupling_size_MHz": 0.196, "highest_NQR_line_MHz": 0.151}, "H2": {"Vzz_1e21_V_per_m2": 2.92, "asymmetry": 0.06, "isotope": "2H", "quadrupole_coupling_size_MHz": 0.202, "highest_NQR_line_MHz": 0.154}, "H3": {"Vzz_1e21_V_per_m2": 2.89, "asymmetry": 0.06, "isotope": "2H", "quadrupole_coupling_size_MHz": 0.2, "highest_NQR_line_MHz": 0.153}, "H4": {"Vzz_1e21_V_per_m2": 2.9, "asymmetry": 0.06, "isotope": "2H", "quadrupole_coupling_size_MHz": 0.2, "highest_NQR_line_MHz": 0.153}, "H5": {"Vzz_1e21_V_per_m2": 2.89, "asymmetry": 0.06, "isotope": "2H", "quadrupole_coupling_size_MHz": 0.2, "highest_NQR_line_MHz": 0.153}, "H6": {"Vzz_1e21_V_per_m2": 2.88, "asymmetry": 0.06, "isotope": "2H", "quadrupole_coupling_size_MHz": 0.199, "highest_NQR_line_MHz": 0.152}, "H7": {"Vzz_1e21_V_per_m2": 2.75, "asymmetry": 0.03, "isotope": "2H", "quadrupole_coupling_size_MHz": 0.19, "highest_NQR_line_MHz": 0.144}, "H8": {"Vzz_1e21_V_per_m2": 2.85, "asymmetry": 0.04, "isotope": "2H", "quadrupole_coupling_size_MHz": 0.197, "highest_NQR_line_MHz": 0.15}, "H9": {"Vzz_1e21_V_per_m2": 2.83, "asymmetry": 0.04, "isotope": "2H", "quadrupole_coupling_size_MHz": 0.195, "highest_NQR_line_MHz": 0.149}, "H10": {"Vzz_1e21_V_per_m2": 2.78, "asymmetry": 0.07, "isotope": "2H", "quadrupole_coupling_size_MHz": 0.192, "highest_NQR_line_MHz": 0.148}, "H11": {"Vzz_1e21_V_per_m2": 2.85, "asymmetry": 0.05, "isotope": "2H", "quadrupole_coupling_size_MHz": 0.197, "highest_NQR_line_MHz": 0.15}, "H12": {"Vzz_1e21_V_per_m2": 2.8, "asymmetry": 0.03, "isotope": "2H", "quadrupole_coupling_size_MHz": 0.193, "highest_NQR_line_MHz": 0.147}, "H13": {"Vzz_1e21_V_per_m2": 2.76, "asymmetry": 0.04, "isotope": "2H", "quadrupole_coupling_size_MHz": 0.191, "highest_NQR_line_MHz": 0.145}, "H14": {"Vzz_1e21_V_per_m2": 2.87, "asymmetry": 0.09, "isotope": "2H", "quadrupole_coupling_size_MHz": 0.198, "highest_NQR_line_MHz": 0.153}, "H15": {"Vzz_1e21_V_per_m2": 2.92, "asymmetry": 0.06, "isotope": "2H", "quadrupole_coupling_size_MHz": 0.202, "highest_NQR_line_MHz": 0.154}, "O1": {"Vzz_1e21_V_per_m2": 14.5, "asymmetry": 0.31, "isotope": "17O", "quadrupole_coupling_size_MHz": 8.97, "highest_NQR_line_MHz": 2.64}, "O2": {"Vzz_1e21_V_per_m2": 16.6, "asymmetry": 0.28, "isotope": "17O", "quadrupole_coupling_size_MHz": 10.3, "highest_NQR_line_MHz": 3.04}, "S": {"Vzz_1e21_V_per_m2": -20.0, "asymmetry": 0.18, "isotope": "33S", "quadrupole_coupling_size_MHz": 33.5, "highest_NQR_line_MHz": 16.8}, "Cl": {"Vzz_1e21_V_per_m2": 34.8, "asymmetry": 0.06, "Vzz_axis": "towards a neighbouring C", "isotope": "35Cl", "quadrupole_coupling_size_MHz": 68.7, "highest_NQR_line_MHz": 34.4}}}, "ground_state": {"method": "r²SCAN+rVV10", "program": "dft", "energy_above_hull_meV_per_atom": 226, "magnetic_order": "none"}, "notes_on_the_results": {"notes": ["By Löwdin's projections, Cl's p orbital along the axis of Vzz holds 1.28 electrons, and the two across it 1.94 each on average. These counts move charge from anions to cations, so they compare only between sites with like neighbours, and to about 0.03 electron. In our tests such counts followed large changes of a gradient, but not always those of about 10%.", "Where the asymmetry is near 1, Vzz's sign and axis say little."]}, "run_times": {"this_property": ["r²SCAN+rVV10 single point with electric field gradients (80 atoms, 60 k-points): 72 s on 16 vCPUs (Intel Xeon).", "r²SCAN+rVV10 single point (80 atoms, 60 k-points): 55 s on 16 vCPUs (AMD EPYC).", "Together these used 34 vCPU-minutes."]}}